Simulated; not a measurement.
{"material": "P4₁2₁2 Ti₅Si₄(001) on R-3m Bi(01-12)", "family": "joints between two conductors", "design": {"substrate": "Bi", "film": "Ti5Si4", "fit": 1}, "method": "One abrupt interface between two stoichiometric slabs in vacuum, at 0 K, with the film strained to the substrate. Indices are on the axes of each space group's standard setting. Each crystal was relaxed beforehand in r²SCAN+rVV10 in VASP. The learned potential PET-MAD ranked its faces and endings, and with D3 chose the arrangement, and but for magnetic metals and some other magnets set the film's thinning and inner displacements and each slab's far face, which DFT holds as they are. r²SCAN+rVV10 in our DFT code (PAW, 480 eV, dipole correction) relaxed up to 6 Å on each side of the interface, and the same atoms of each slab alone, for up to three pairs of endings. The values are those of the pair with the highest work of separation less the cost of its two cuts, which is the potential's less what the bare slabs gain in DFT.", "check_against_measurements": {"summary": "The works were compared with published values for 30 pairs. The 6 pairs of solid elements, whose values rest on estimated surface energies, were 0.27 J/m² off (root mean square), but the 24 of a metal on a carbide, nitride or boride, mostly measured as liquid drops and then raised by 28% (the median by which the solid metals' calculated surface energies exceed their liquids' measured surface tensions), were 1.3 J/m² too high on average, and their differences hardly beat predicting none (1.15 against 1.26 J/m²). The work functions of 41 faces, nearly all of elements, were 0.31 eV off, and 0.11 eV too low on average. Works between other compounds, and the distance, are unchecked. About a fifth of the library was added after this comparison: most of its magnets, ordered alloys and semimetals, every crystal of over 24 atoms, and those with Pr, Nd or a noble gas.", "properties": {"work of separation": {"bar": "missed, with an error in a change of 1.18 J/m², against a bar of 0.45 and 1.44 for predicting no change", "least_change_taken_as_resolved": "1.45 J/m²"}, "contact potential": {"bar": "missed, with an error in a change of 0.41 eV, against a bar of 0.30 and 0.82 for predicting no change", "least_change_taken_as_resolved": "0.45 eV"}}}, "warnings": ["So thin a slab of Bi(01-12) tends to pair its four planes into two bilayers, and then lacks the bulk's interior.", "Only those faces of Ti₅Si₄ that have small cells were tried, so it may have one of lower energy.", "Nothing tests how far the two crystals would react in time, or whether this interface could be grown. Other faces, endings or oxygen contents can give very different values."], "caution": "Some of these results are doubtful; see the notes after them.", "substrate": {"formula": "Bi", "space_group": "R-3m", "lattice_lengths_A": [4.524, 4.524, 12.052], "face": "(01-12)", "cells_in_the_ending": 1, "outer_planes_before_relaxing": "Bi₂, Bi₂ at 3.4 Å", "bare_work_function_eV": 4.09}, "film": {"formula": "Ti5Si4", "space_group": "P4_12_12", "lattice_lengths_A": [6.679, 6.679, 12.144], "face": "(001)", "cells_in_the_ending": 1, "outer_planes_before_relaxing": "Ti, Ti at 0.4 Å, Si₂ at 0.9 Å, Ti₂ at 1.5 Å", "on_the_relaxed_bare_face": "each element's outermost atom lies at a depth of 0.0 Å for Ti and 0.5 Å for Si", "note": "The lattice lengths are the unstrained crystal's, and the bare levels the strained film's.", "bare_work_function_eV": 3.54}, "fit": "1 cell of Ti₅Si₄(001) on 2 of Bi(01-12), with [010] along [20-2-1], in 43.4 Å² and 52 atoms; the film is strained by +1.5% and −4.2% in the plane and +0.9% along its normal", "values": {"work_of_separation_J_per_m2": 1.65, "shortest_distance_across_A": 2.76, "contact_potential_eV": -0.55}, "standard_errors": {"contact_potential_eV": 0.06}, "definitions": {"work_of_separation_J_per_m2": "The energy to part the interface into two relaxed slabs, with the film still strained.", "shortest_distance_across_A": "The shortest distance between an atom of the substrate and one of the film.", "contact_potential_eV": "The film's work function less the substrate's, on the bare faces that join.", "standard_errors": "Rough allowances for tied endings, a field in a slab, charge in r²SCAN's bands or a semimetal's gap on the k-mesh. They aren't statistical, and leave out the method's own error."}, "search": ["the learned potential PET-MAD, with D3's dispersion, relaxed 48 placings of 3 pairs of endings, and has a work of separation of 1.74 J/m² for this one", "Bi ends, before relaxing and in one cell of its face, in Bi₂, Bi₂ at 3.4 Å", "Ti₅Si₄ ends, before relaxing and in one cell of its face, in Ti, Ti at 0.4 Å, Si₂ at 0.9 Å, Ti₂ at 1.5 Å", "Ti₅Si₄ is chiral, and the search may have laid it in either hand"], "other_endings": ["in the same DFT with Ti₅Si₄ ending in Si, Ti at 0.4 Å, Ti at 0.8 Å, Ti at 1.2 Å (the cut goes through a plane of Si₂, and leaves it partly filled, with Si), which ranks 0.14 J/m² behind: contact potential −0.06 eV and work of separation 1.71 J/m², with a bare work function of 4.03 eV for Ti₅Si₄ and Si–Bi nearest across (its joined cell's furthest atom, of Bi, moved 1.90 Å; less sure, for a rearranged joined cell)", "in the same DFT with Ti₅Si₄ ending in Ti, Si₂ at 0.5 Å, Ti₂ at 1.1 Å, Si₂ at 1.8 Å, which ranks 0.26 J/m² behind: contact potential +0.35 eV and work of separation 1.45 J/m², with a bare work function of 4.44 eV for Ti₅Si₄ and Si–Bi nearest across (its joined cell's furthest atom, of Bi, moved 1.78 Å; less sure, for a rearranged joined cell)"], "bonding": "shortest distance across 2.76 Å (Si–Bi, the film's atom first); contacts within 1.17 times their covalent radii and 0.7 Å of both atoms' shortest: Si–Bi 2.3 per nm² at 2.76 Å, Ti–Bi 20.8 per nm² at 2.86–3.31 Å", "structure": {"cell_A": [[4.524, 4.792, 0.0], [-4.524, 4.792, 0.0], [0.0, 0.0, 36.0]], "symbols": "Bi Bi Bi Bi Bi Bi Bi Bi Bi Bi Bi Bi Bi Bi Bi Bi Ti Si Si Ti Ti Si Si Ti Ti Ti Si Si Ti Ti Si Si Ti Ti Ti Si Si Ti Ti Si Si Ti Ti Ti Si Si Ti Ti Si Si Ti Ti", "substrate_atoms": 16, "positions_from_the_learned_potential_A": [[-0.01, 3.03, 6.52], [-2.27, 5.05, 6.59], [-2.27, 5.34, 9.64], [-0.01, 2.61, 9.6], [-0.02, 7.7, 12.87], [-2.21, 4.87, 12.93], [-1.95, 5.42, 15.97], [0.28, 2.89, 16.53], [-0.01, 7.82, 6.52], [2.25, 5.05, 6.59], [2.25, 5.34, 9.64], [-0.01, 7.4, 9.6], [0.04, 2.82, 12.98], [2.23, 4.91, 12.86], [1.43, 5.85, 15.87], [-0.5, 8.4, 16.4], [-2.44, 6.28, 29.4], [0.11, 6.3, 29.48], [-0.42, 1.5, 29.13], [-0.2, 3.94, 28.69], [-0.17, 8.65, 28.63], [2.09, 3.46, 27.88], [-2.42, 4.33, 27.83], [2.06, 6.3, 27.55], [-0.89, 6.3, 27.06], [0.71, 1.5, 26.64], [0.67, 4.41, 26.3], [0.68, 8.21, 26.2], [2.95, 3.84, 25.51], [-1.56, 3.88, 25.46], [-1.21, 1.49, 24.97], [-2.04, 6.29, 24.78], [0.65, 6.3, 24.43], [0.65, 3.15, 24.02], [-3.88, 4.83, 23.6], [2.48, 4.83, 23.24], [-1.19, 4.83, 23.06], [-1.57, 2.44, 22.55], [-1.57, 7.28, 22.52], [0.68, 7.7, 21.8], [0.67, 1.93, 21.75], [0.71, 4.83, 21.38], [3.64, 4.83, 20.95], [-2.42, 4.8, 20.58], [2.09, 6.77, 20.13], [2.11, 2.89, 20.15], [-0.19, 7.28, 19.29], [-0.17, 2.46, 19.37], [-0.49, 4.86, 18.93], [-4.19, 4.91, 18.68], [2.11, 4.8, 18.5], [-2.39, 3.19, 17.8]], "relaxed_positions_A": [[-0.01, 3.03, 6.52], [-2.27, 5.05, 6.59], [-2.27, 5.34, 9.64], [-0.01, 2.61, 9.6], [-0.0, 7.75, 12.82], [-2.21, 4.93, 12.93], [-1.87, 5.46, 16.03], [0.28, 2.81, 16.61], [-0.01, 7.82, 6.52], [2.25, 5.05, 6.59], [2.25, 5.34, 9.64], [-0.01, 7.4, 9.6], [0.05, 2.88, 12.91], [2.25, 4.97, 12.87], [1.38, 5.85, 15.92], [-0.52, 8.44, 16.38], [-2.45, 6.26, 29.43], [0.1, 6.29, 29.5], [-0.44, 1.48, 29.15], [-0.21, 3.92, 28.71], [-0.18, 8.64, 28.66], [2.08, 3.44, 27.91], [-2.43, 4.31, 27.85], [2.05, 6.29, 27.57], [-0.9, 6.28, 27.08], [0.7, 1.48, 26.66], [0.65, 4.39, 26.32], [0.67, 8.19, 26.22], [2.94, 3.82, 25.53], [-1.57, 3.86, 25.48], [-1.22, 1.47, 25.0], [-2.05, 6.27, 24.81], [0.63, 6.28, 24.45], [0.64, 3.13, 24.04], [-3.89, 4.81, 23.62], [2.46, 4.82, 23.25], [-1.2, 4.82, 23.08], [-1.59, 2.43, 22.55], [-1.58, 7.27, 22.55], [0.65, 7.69, 21.79], [0.67, 1.91, 21.77], [0.69, 4.83, 21.36], [3.62, 4.83, 20.94], [-2.44, 4.77, 20.58], [2.05, 6.78, 20.13], [2.1, 2.89, 20.19], [-0.24, 7.28, 19.25], [-0.2, 2.46, 19.41], [-0.52, 4.84, 18.89], [-4.16, 4.94, 18.65], [2.11, 4.81, 18.51], [-2.4, 3.22, 17.8]], "largest_force_eV_per_A": 0.025}, "notes_on_the_results": {"warnings": ["Bi has few states at its Fermi level, which its faces, strain or doping can therefore move, and it's calculated without spin–orbit coupling. On this k-mesh its slab shows a gap of 0.11 eV, within which that level is unsure, and the standard errors allow half of it.", "The joined cell has rearranged, moving an atom of Bi in Bi by 1.4 Å, and another search could end elsewhere."]}, "run_times": ["structure search with the learned potential PET-MAD and D3 (52 atoms): 130 s on 16 vCPUs (AMD EPYC).", "r²SCAN+rVV10 relaxation of a slab in our DFT code, 7 runs (16 to 52 atoms): 56 to 503 s each on 16 vCPUs (Intel Xeon).", "r²SCAN+rVV10 single point of a slab in our DFT code, 5 runs (16 to 52 atoms): 96 to 389 s each on 16 vCPUs (Intel Xeon).", "r²SCAN+rVV10 single point of a slab in our DFT code, 2 runs (52 atoms): 96 to 128 s each on 60 vCPUs (AMD EPYC, Intel Xeon)."]}